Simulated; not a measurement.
{"formula": "Zr3Ni2In3", "space_group": "P-62m", "property": "optical response and colour of a metal", "method": {"name": "r²SCAN", "program": "dft", "known_error": "In our tests on 21 metals, its reflectance near 633 nm missed the measured one by 4 percentage points in the median, but by 19 to 28 in copper, TiN and AuAl₂, and in an earlier test by 38 in VN."}, "notes": ["The spectrum is that of independent particles, without local fields or spin–orbit coupling. The free electrons' damping isn't calculated, but taken as 0.1 eV. The transitions between bands are smeared by 0.1 eV, and their lifetimes, which would smooth peaks and dips, are left out.", "A reflectance is a flat surface's at normal incidence, and the colour is that of its mirror reflection in daylight. They and ε are means over polarisations. The film is free-standing and has that mean ε, and the sunlight is AM1.5G. The sphere is far smaller than the wavelength, and a value for a range is a mean over photon energy.", "The lowest plasmon is taken as the first energy at which ε₁ rises through zero with an ε₂ under 2, or under 5 if that zero is sharp. The strongest peak of energy loss can lie far higher. Over 8 eV ε₁ often grazes zero, so the plasmon can be many eV wide, and another zero could have counted. Its energy hasn't been tested against measurement."], "values": {"unscreened_plasma_energy_of_free_electrons_eV": 2.89, "least_unscreened_plasma_energy_over_polarisations_eV": 2.21, "polarisation_of_plasmon_and_onset": "along c", "lowest_plasmon_eV": 14.36, "interband_onset_eV": null, "reflectance_percent": {"450 nm": 50, "550 nm": 56, "633 nm": 53, "650 nm": 53}, "permittivity_at_633_nm": {"ε1": 3.0, "ε2": 22}, "interband_ε2": {"0.5 eV": 48, "0.75 eV": 20, "1 eV": 27, "1.25 eV": 39, "1.5 eV": 37, "2 eV": 22, "3 eV": 16, "5 eV": 9.7}, "colour_CIELAB": {"L*": 79, "a*": -3, "b*": 4, "C*": 5}, "sunlight_absorbed_by_an_opaque_piece_percent": 44, "daylight_through_a_10_nm_film_percent": 20, "width_of_hyperbolic_range_eV": 0.0, "absorption_of_a_small_sphere_in_water_um2_per_um3": {"400 to 700 nm": 14, "700 to 1350 nm": 3.8}, "mean_interband_ε2_from_800_to_2500_nm": 32}, "structure": {"cell": {"a": 7.218, "c": 3.384}, "sites": [["Zr", "3f", 0.4209, 0, 0], ["Ni", "2d", "1/3", "2/3", 0.5], ["In", "3g", 0.7626, 0, 0.5]], "relaxed_in": "r²SCAN", "starting_structure": "a calculated one from the Alexandria database"}, "ground_state": {"method": "r²SCAN", "program": "dft", "energy_above_hull_meV_per_atom": 34, "magnetic_order": "none"}, "notes_on_the_results": {"notes": ["The free electrons' plasma energy is 2.89 eV (2.2 across c and 3.9 along c). The plasmon is given for light polarised along c, where the crystal conducts best. That polarisation's ε₁ first rises through zero at 0.75 eV, but with an ε₂ of 19 that is too damped to count as a plasmon. The lowest zero that is sharp, or has little loss, is the plasmon at 14.36 eV.", "Up to 8 eV, the mean ε₂ of the transitions between bands has a local peak of 41 at 1.4 eV. For light polarised along c, the ε₂ of the transitions between bands is already over 1 at 0.3 eV, the lowest energy that is looked at, so no onset is given. A clear window, in which it stays under 1 just above the plasmon, is looked for only where the plasmon lies under 5 eV.", "At 633 nm, depending on the polarisation, it reflects 55% across c and 48% along c, a contrast of 8 points by the unrounded values.", "The absorption of a small sphere of it in water has no strong, clear peak between 0.5 and 5 eV, but rises to 54 μm² per μm³ by 5 eV. The sphere's plasmon needs ε₁ near −3.5 and a small ε₂.", "From 2.19 eV to 3.23 eV, ε₁ is negative for one polarisation and positive for another, and that is the widest of several such stretches. But to count as hyperbolic it has to be larger in size than ε₂ in both, and no such range is 0.05 eV wide. Within that stretch it comes nearest at 2.74 eV, where ε is −2.5 + 15i across c and 2.4 + 15i along c."]}, "run_times": {"this_property": ["r²SCAN single point with independent-particle optics (8 atoms, 468 k-points, 127 bands, k·p interpolation between the k-points): 96 s on 4 vCPUs (AMD EPYC)."]}}